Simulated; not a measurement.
{"material": "amorphous Al₀.₇Si₀.₃O₁N₀.₄₃ on GaN", "family": "amorphous insulators on GaN and silicon carbide", "design": {"channel": "GaN", "host": "Al", "guest": "Si", "share": 0.3, "nitrogen": 0.3}, "what": "one periodic stack of amorphous Al₀.₇Si₀.₃O₁N₀.₄₃ and GaN(0001), with two interfaces", "formula": "Al37Ga120H18N145O59Si16", "method": "Quenched from the melt with the learned potential PET-MAD, and partly relaxed in r²SCAN with the channel's inner planes held. The barriers use this stack's line-up, HSE06 edges for the channel, and dielectric-dependent PBE0 edges for the vibrating glass. The channel is two mirrored halves, whose backs are capped with hydrogen and face each other across a gap.", "check_against_measurements": {"summary": "Barriers for holes were compared with 18 photoemission values from three groups, mostly of simple oxides on GaN. A change of insulator within one group's values was 0.63 eV off, against 1.03 eV for predicting no change, but among the metal oxides alone it was hardly better than predicting no change. Barriers for electrons failed the same check (1.6 eV off, no better than no change), and oxynitrides, the interface's own dipole and the other properties are unchecked.", "properties": {"barrier for holes": {"bar": "missed, with an error in a change of 0.63 eV, where 0.5 was allowed and predicting no change gives 1.03", "least_change_taken_as_resolved": "0.65 eV"}}, "failed": {"barrier for electrons": "an error in a change of 1.63 eV, against a bar of 0.50 and 1.60 for predicting no change"}}, "known_limit": "Against 12 measured cases on GaN and SiC, ten of this method's conduction edges were within about 0.8 eV, as often high as low. MgO's was about 3 eV too low, and that of an oxide of Al and Ti 1.5 eV too high. So a change in the barrier for electrons between insulators was no better than predicting none.", "caveats": ["By our own rule, a cell is partly crystallised if its cations' strongest Bragg peak is over half a perfect crystal's. Glassy ones have 0.15 to 0.4 of it, and some lie between.", "The hybrid's gaps of these glasses can miss those of real films by about 2 eV either way. Silica's is 9.9 eV against a measured 8.9 (Afanas'ev and Stesmans, 2000), and MgO's barriers on GaN are 2.3 eV for holes and 0.1 for electrons, against a measured 1.2 and 2.8 (Supardan and colleagues, 2019)."], "against_photoemission": "This very pair wasn't compared. In the check's Al₂O₃ on GaN, the insulator's conduction edge over the channel's valence edge is 0.13 eV above the median of 3 series of measurements (whose values span 0.8 eV), and the barrier for holes is within 0.1 eV of the median of 2 series of measurements (whose values span 0.8 eV). Nitrogen moves the valence edge, and this design may miss by another amount.", "quench_ps": 13.8, "partly_crystallised": false, "strongest_bragg_peak_of_the_cations": 0.296, "barriers_ev": {"electrons": 2.272, "holes": 0.702}, "r2scan_gap_at_one_k_point_ev": 1.492, "largest_force_left_ev_angstrom": 0.071, "structure_from_learned_potential": {"lattice_angstrom": [[9.567, 5.524, 0.0], [-9.567, 5.524, 0.0], [0.0, 0.0, 45.612]], "sites_fractional": [["Ga", 0.9952, 0.4957, 0.6141], ["Ga", 0.1708, 0.8324, 0.6165], ["Ga", 0.0064, 0.0045, 0.6169], ["Ga", 0.1693, 0.3391, 0.615], ["Ga", 0.3325, 0.6681, 0.615], ["Ga", 0.335, 0.1675, 0.6157], ["Ga", 0.5035, 0.5094, 0.6187], ["Ga", 0.6671, 0.8435, 0.6128], ["Ga", 0.5001, 0.0034, 0.6143], ["Ga", 0.664, 0.3348, 0.6119], ["Ga", 0.8375, 0.6746, 0.6136], ["Ga", 0.8322, 0.1692, 0.6164], ["N", 0.1629, 0.6628, 0.6008], ["N", 0.333, 0.0004, 0.601], ["N", 0.1691, 0.1702, 0.602], ["N", 0.3391, 0.5051, 0.6016], ["N", 0.4983, 0.8344, 0.6001], ["N", 0.4974, 0.3403, 0.6021], ["N", 0.6682, 0.6736, 0.6017], ["N", 0.8399, 0.0057, 0.602], ["N", 0.6665, 0.1676, 0.5994], ["N", 0.8344, 0.5063, 0.6006], ["N", 0.0069, 0.8399, 0.6013], ["N", 0.998, 0.3315, 0.6004], ["Ga", 0.1661, 0.6662, 0.5583], ["Ga", 0.3331, 0.9998, 0.5584], ["Ga", 0.1668, 0.1669, 0.5588], ["Ga", 0.3348, 0.5009, 0.5588], ["Ga", 0.4992, 0.8332, 0.5578], ["Ga", 0.4987, 0.3346, 0.5587], ["Ga", 0.666, 0.6667, 0.5585], ["Ga", 0.8353, 0.0017, 0.5586], ["Ga", 0.6669, 0.166, 0.5577], ["Ga", 0.8343, 0.5012, 0.5578], ["Ga", 0.0019, 0.835, 0.5586], ["Ga", 0.9995, 0.3326, 0.5581], ["N", 0.0, 0.5, 0.5442], ["N", 0.1667, 0.8333, 0.5442], ["N", 0.0, 0.0, 0.5442], ["N", 0.1667, 0.3333, 0.5442], ["N", 0.3333, 0.6667, 0.5442], ["N", 0.3333, 0.1667, 0.5442], ["N", 0.5, 0.5, 0.5442], ["N", 0.6667, 0.8333, 0.5442], ["N", 0.5, 0.0, 0.5442], ["N", 0.6667, 0.3333, 0.5442], ["N", 0.8333, 0.6667, 0.5442], ["N", 0.8333, 0.1667, 0.5442], ["Ga", 0.0, 0.5, 0.5013], ["Ga", 0.1667, 0.8333, 0.5013], ["Ga", 0.0, 0.0, 0.5013], ["Ga", 0.1667, 0.3333, 0.5013], ["Ga", 0.3333, 0.6667, 0.5013], ["Ga", 0.3333, 0.1667, 0.5013], ["Ga", 0.5, 0.5, 0.5013], ["Ga", 0.6667, 0.8333, 0.5013], ["Ga", 0.5, 0.0, 0.5013], ["Ga", 0.6667, 0.3333, 0.5013], ["Ga", 0.8333, 0.6667, 0.5013], ["Ga", 0.8333, 0.1667, 0.5013], ["N", 0.1667, 0.6667, 0.4872], ["N", 0.3333, 1.0, 0.4872], ["N", 0.1667, 0.1667, 0.4872], ["N", 0.3333, 0.5, 0.4872], ["N", 0.5, 0.8333, 0.4872], ["N", 0.5, 0.3333, 0.4872], ["N", 0.6667, 0.6667, 0.4872], ["N", 0.8333, 1.0, 0.4872], ["N", 0.6667, 0.1667, 0.4872], ["N", 0.8333, 0.5, 0.4872], ["N", 0.0, 0.8333, 0.4872], ["N", 1.0, 0.3333, 0.4872], ["Ga", 0.1667, 0.6667, 0.4443], ["Ga", 0.3333, 1.0, 0.4443], ["Ga", 0.1667, 0.1667, 0.4443], ["Ga", 0.3333, 0.5, 0.4443], ["Ga", 0.5, 0.8333, 0.4443], ["Ga", 0.5, 0.3333, 0.4443], ["Ga", 0.6667, 0.6667, 0.4443], ["Ga", 0.8333, 1.0, 0.4443], ["Ga", 0.6667, 0.1667, 0.4443], ["Ga", 0.8333, 0.5, 0.4443], ["Ga", 0.0, 0.8333, 0.4443], ["Ga", 1.0, 0.3333, 0.4443], ["N", 0.0, 0.5, 0.4303], ["N", 0.1667, 0.8333, 0.4303], ["N", 0.0, 0.0, 0.4303], ["N", 0.1667, 0.3333, 0.4303], ["N", 0.3333, 0.6667, 0.4303], ["N", 0.3333, 0.1667, 0.4303], ["N", 0.5, 0.5, 0.4303], ["N", 0.6667, 0.8333, 0.4303], ["N", 0.5, 0.0, 0.4303], ["N", 0.6667, 0.3333, 0.4303], ["N", 0.8333, 0.6667, 0.4303], ["N", 0.8333, 0.1667, 0.4303], ["Ga", 0.0, 0.5, 0.3874], ["Ga", 0.1667, 0.8333, 0.3874], ["Ga", 0.0, 0.0, 0.3874], ["Ga", 0.1667, 0.3333, 0.3874], ["Ga", 0.3333, 0.6667, 0.3874], ["Ga", 0.3333, 0.1667, 0.3874], ["Ga", 0.5, 0.5, 0.3874], ["Ga", 0.6667, 0.8333, 0.3874], ["Ga", 0.5, 0.0, 0.3874], ["Ga", 0.6667, 0.3333, 0.3874], ["Ga", 0.8333, 0.6667, 0.3874], ["Ga", 0.8333, 0.1667, 0.3874], ["N", 0.1667, 0.6667, 0.3733], ["N", 0.3333, 1.0, 0.3733], ["N", 0.1667, 0.1667, 0.3733], ["N", 0.3333, 0.5, 0.3733], ["N", 0.5, 0.8333, 0.3733], ["N", 0.5, 0.3333, 0.3733], ["N", 0.6667, 0.6667, 0.3733], ["N", 0.8333, 1.0, 0.3733], ["N", 0.6667, 0.1667, 0.3733], ["N", 0.8333, 0.5, 0.3733], ["N", 0.0, 0.8333, 0.3733], ["N", 1.0, 0.3333, 0.3733], ["H", 0.3333, 1.0, 0.351], ["H", 0.1667, 0.1667, 0.351], ["H", 0.3333, 0.5, 0.351], ["H", 0.5, 0.8333, 0.351], ["H", 0.6667, 0.6667, 0.351], ["H", 0.6667, 0.1667, 0.351], ["H", 0.8333, 0.5, 0.351], ["H", 0.0, 0.8333, 0.351], ["H", 1.0, 0.3333, 0.351], ["Ga", 0.0033, 0.5045, 0.0021], ["Ga", 0.1694, 0.8344, 0.003], ["Ga", 0.0049, 0.004, 0.0052], ["Ga", 0.1728, 0.345, 0.0004], ["Ga", 0.3436, 0.67, 0.0006], ["Ga", 0.3286, 0.168, 0.0018], ["Ga", 0.4964, 0.5006, 0.9995], ["Ga", 0.6702, 0.8389, 0.0002], ["Ga", 0.4946, 0.9976, 0.9967], ["Ga", 0.6689, 0.3391, 0.9973], ["Ga", 0.8322, 0.6666, 0.0019], ["Ga", 0.8389, 0.1741, 0.0008], ["N", 0.1724, 0.6673, 0.0144], ["N", 0.336, 0.0042, 0.0145], ["N", 0.165, 0.1739, 0.0156], ["N", 0.3384, 0.5035, 0.0165], ["N", 0.5072, 0.843, 0.0148], ["N", 0.501, 0.3334, 0.0132], ["N", 0.6653, 0.6692, 0.0138], ["N", 0.838, 0.0057, 0.0141], ["N", 0.6659, 0.1684, 0.0105], ["N", 0.8343, 0.5007, 0.0149], ["N", 0.001, 0.8356, 0.0151], ["N", 0.0008, 0.3376, 0.0151], ["Ga", 0.168, 0.6659, 0.0573], ["Ga", 0.3352, 0.001, 0.0571], ["Ga", 0.1674, 0.169, 0.0581], ["Ga", 0.3344, 0.5006, 0.0578], ["Ga", 0.5008, 0.8348, 0.0569], ["Ga", 0.501, 0.3341, 0.0564], ["Ga", 0.6653, 0.6666, 0.0568], ["Ga", 0.8328, 0.0005, 0.0576], ["Ga", 0.6654, 0.1666, 0.0555], ["Ga", 0.8329, 0.4991, 0.0573], ["Ga", 0.0, 0.8329, 0.0581], ["Ga", 0.0006, 0.3339, 0.0574], ["N", 0.0, 0.5, 0.071], ["N", 0.1667, 0.8333, 0.071], ["N", 0.0, 0.0, 0.071], ["N", 0.1667, 0.3333, 0.071], ["N", 0.3333, 0.6667, 0.071], ["N", 0.3333, 0.1667, 0.071], ["N", 0.5, 0.5, 0.071], ["N", 0.6667, 0.8333, 0.071], ["N", 0.5, 0.0, 0.071], ["N", 0.6667, 0.3333, 0.071], ["N", 0.8333, 0.6667, 0.071], ["N", 0.8333, 0.1667, 0.071], ["Ga", 0.0, 0.5, 0.1139], ["Ga", 0.1667, 0.8333, 0.1139], ["Ga", 0.0, 0.0, 0.1139], ["Ga", 0.1667, 0.3333, 0.1139], ["Ga", 0.3333, 0.6667, 0.1139], ["Ga", 0.3333, 0.1667, 0.1139], ["Ga", 0.5, 0.5, 0.1139], ["Ga", 0.6667, 0.8333, 0.1139], ["Ga", 0.5, 0.0, 0.1139], ["Ga", 0.6667, 0.3333, 0.1139], ["Ga", 0.8333, 0.6667, 0.1139], ["Ga", 0.8333, 0.1667, 0.1139], ["N", 0.1667, 0.6667, 0.1279], ["N", 0.3333, 1.0, 0.1279], ["N", 0.1667, 0.1667, 0.1279], ["N", 0.3333, 0.5, 0.1279], ["N", 0.5, 0.8333, 0.1279], ["N", 0.5, 0.3333, 0.1279], ["N", 0.6667, 0.6667, 0.1279], ["N", 0.8333, 1.0, 0.1279], ["N", 0.6667, 0.1667, 0.1279], ["N", 0.8333, 0.5, 0.1279], ["N", 0.0, 0.8333, 0.1279], ["N", 1.0, 0.3333, 0.1279], ["Ga", 0.1667, 0.6667, 0.1708], ["Ga", 0.3333, 1.0, 0.1708], ["Ga", 0.1667, 0.1667, 0.1708], ["Ga", 0.3333, 0.5, 0.1708], ["Ga", 0.5, 0.8333, 0.1708], ["Ga", 0.5, 0.3333, 0.1708], ["Ga", 0.6667, 0.6667, 0.1708], ["Ga", 0.8333, 1.0, 0.1708], ["Ga", 0.6667, 0.1667, 0.1708], ["Ga", 0.8333, 0.5, 0.1708], ["Ga", 0.0, 0.8333, 0.1708], ["Ga", 1.0, 0.3333, 0.1708], ["N", 0.0, 0.5, 0.1849], ["N", 0.1667, 0.8333, 0.1849], ["N", 0.0, 0.0, 0.1849], ["N", 0.1667, 0.3333, 0.1849], ["N", 0.3333, 0.6667, 0.1849], ["N", 0.3333, 0.1667, 0.1849], ["N", 0.5, 0.5, 0.1849], ["N", 0.6667, 0.8333, 0.1849], ["N", 0.5, 0.0, 0.1849], ["N", 0.6667, 0.3333, 0.1849], ["N", 0.8333, 0.6667, 0.1849], ["N", 0.8333, 0.1667, 0.1849], ["Ga", 0.0, 0.5, 0.2278], ["Ga", 0.1667, 0.8333, 0.2278], ["Ga", 0.0, 0.0, 0.2278], ["Ga", 0.1667, 0.3333, 0.2278], ["Ga", 0.3333, 0.6667, 0.2278], ["Ga", 0.3333, 0.1667, 0.2278], ["Ga", 0.5, 0.5, 0.2278], ["Ga", 0.6667, 0.8333, 0.2278], ["Ga", 0.5, 0.0, 0.2278], ["Ga", 0.6667, 0.3333, 0.2278], ["Ga", 0.8333, 0.6667, 0.2278], ["Ga", 0.8333, 0.1667, 0.2278], ["N", 0.1667, 0.6667, 0.2418], ["N", 0.3333, 1.0, 0.2418], ["N", 0.1667, 0.1667, 0.2418], ["N", 0.3333, 0.5, 0.2418], ["N", 0.5, 0.8333, 0.2418], ["N", 0.5, 0.3333, 0.2418], ["N", 0.6667, 0.6667, 0.2418], ["N", 0.8333, 1.0, 0.2418], ["N", 0.6667, 0.1667, 0.2418], ["N", 0.8333, 0.5, 0.2418], ["N", 0.0, 0.8333, 0.2418], ["N", 1.0, 0.3333, 0.2418], ["H", 0.3333, 1.0, 0.2642], ["H", 0.1667, 0.1667, 0.2642], ["H", 0.3333, 0.5, 0.2642], ["H", 0.5, 0.8333, 0.2642], ["H", 0.6667, 0.6667, 0.2642], ["H", 0.6667, 0.1667, 0.2642], ["H", 0.8333, 0.5, 0.2642], ["H", 0.0, 0.8333, 0.2642], ["H", 1.0, 0.3333, 0.2642], ["Si", 0.5849, 0.4441, 0.9416], ["Al", 0.3483, 0.5071, 0.7591], ["N", 0.7216, 0.5313, 0.7955], ["Si", 0.8455, 0.8008, 0.7216], ["O", 0.919, 0.9677, 0.7134], ["O", 0.0233, 0.9949, 0.6592], ["Al", 0.5294, 0.8517, 0.7705], ["Al", 0.0389, 0.0435, 0.819], ["O", 0.1643, 0.4489, 0.7463], ["O", 0.8903, 0.197, 0.9596], ["O", 0.9738, 0.8575, 0.8135], ["O", 0.8473, 0.2143, 0.8531], ["N", 0.9856, 0.7695, 0.7112], ["Si", 0.593, 0.7894, 0.8333], ["Al", 0.3646, 0.7135, 0.8871], ["O", 0.262, 0.1384, 0.9643], ["Al", 0.0705, 0.7865, 0.829], ["Si", 0.2881, 0.8737, 0.9402], ["N", 0.6874, 0.3857, 0.9553], ["O", 0.1589, 0.5294, 0.7971], ["O", 0.3985, 0.9017, 0.8662], ["Al", 0.2336, 0.7039, 0.779], ["Al", 0.818, 0.3091, 0.7376], ["O", 0.4752, 0.9777, 0.7587], ["N", 0.4566, 0.9408, 0.9553], ["O", 0.4698, 0.2678, 0.7842], ["N", 0.3738, 0.6939, 0.7591], ["O", 0.0284, 0.3491, 0.9069], ["O", 0.6878, 0.3186, 0.8365], ["O", 0.0992, 0.808, 0.8679], ["O", 0.7028, 0.9223, 0.7642], ["N", 0.412, 0.6762, 0.9626], ["Si", 0.7903, 0.3122, 0.6673], ["N", 0.8994, 0.5837, 0.9091], ["Al", 0.2066, 0.3325, 0.7217], ["O", 0.5111, 0.8519, 0.8114], ["Al", 0.0117, 0.8257, 0.6713], ["O", 0.3136, 0.6739, 0.6547], ["O", 0.5982, 0.4469, 0.7399], ["N", 0.1848, 0.4026, 0.962], ["Al", 0.2779, 0.1791, 0.7747], ["O", 0.9046, 0.3685, 0.8053], ["Al", 0.2704, 0.9353, 0.8827], ["O", 0.9527, 0.4321, 0.6549], ["Si", 0.5236, 0.8299, 0.9463], ["N", 0.1533, 0.8052, 0.6576], ["O", 0.5438, 0.5705, 0.6585], ["Si", 0.7816, 0.2516, 0.8262], ["Al", 0.0834, 0.4146, 0.6764], ["O", 0.0443, 0.2674, 0.7016], ["O", 0.9012, 0.2311, 0.7562], ["N", 0.7034, 0.8792, 0.9569], ["O", 0.6262, 0.0047, 0.704], ["N", 0.2268, 0.7819, 0.8152], ["Al", 0.6685, 0.4652, 0.8342], ["O", 0.6734, 0.3324, 0.651], ["Si", 0.7696, 0.6051, 0.8937], ["Al", 0.3854, 0.1891, 0.8315], ["Al", 0.0172, 0.6148, 0.7245], ["Al", 0.4017, 0.4792, 0.8533], ["O", 0.2247, 0.1466, 0.8126], ["O", 0.3335, 0.1404, 0.6551], ["Al", 0.6867, 0.8499, 0.8912], ["N", 0.465, 0.4665, 0.9573], ["N", 0.8342, 0.6617, 0.9609], ["Al", 0.8573, 0.0479, 0.9407], ["Al", 0.0291, 0.3998, 0.7721], ["N", 0.6895, 0.697, 0.707], ["Al", 0.8136, 0.0822, 0.7784], ["Al", 0.1826, 0.1776, 0.8749], ["Si", 0.1714, 0.4404, 0.8874], ["O", 0.1636, 0.8216, 0.9636], ["N", 0.469, 0.6654, 0.8564], ["Al", 0.4695, 0.9837, 0.718], ["O", 0.0209, 0.0697, 0.8571], ["Al", 0.3001, 0.6351, 0.7206], ["O", 0.2974, 0.1047, 0.8659], ["Al", 0.546, 0.1352, 0.7812], ["Al", 0.6017, 0.3119, 0.7178], ["Al", 0.8213, 0.7993, 0.9441], ["Si", 0.3386, 0.5164, 0.9449], ["Al", 0.0767, 0.8614, 0.7467], ["O", 0.4926, 0.3517, 0.6928], ["N", 0.7125, 0.9117, 0.8549], ["O", 0.4426, 0.0766, 0.8159], ["N", 0.9304, 0.4857, 0.7545], ["Si", 0.2335, 0.7308, 0.675], ["N", 0.2283, 0.3538, 0.8648], ["O", 0.1345, 0.741, 0.7536], ["O", 0.4738, 0.5107, 0.7831], ["N", 0.1521, 0.5692, 0.8686], ["Si", 0.856, 0.5318, 0.9453], ["O", 0.5331, 0.8161, 0.9104], ["Al", 0.4002, 0.907, 0.828], ["O", 0.6798, 0.8742, 0.656], ["O", 0.9844, 0.9773, 0.9499], ["Si", 0.5682, 0.4437, 0.7743], ["N", 0.7713, 0.3419, 0.7025], ["O", 0.3437, 0.8155, 0.7039], ["O", 0.8263, 0.0242, 0.9037], ["O", 0.844, 0.7219, 0.6537], ["O", 0.2607, 0.3044, 0.757], ["O", 0.1697, 0.3566, 0.6539], ["O", 0.437, 0.1258, 0.7096], ["O", 0.9683, 0.4863, 0.9592], ["Al", 0.1262, 0.5887, 0.83], ["O", 0.2187, 0.183, 0.7021], ["Si", 0.6527, 0.0055, 0.6691], ["Al", 0.8728, 0.5041, 0.7906], ["O", 0.9692, 0.6051, 0.8223], ["Al", 0.5246, 0.5266, 0.6998], ["O", 0.6166, 0.485, 0.9075], ["N", 0.3133, 0.5419, 0.9095], ["O", 0.2456, 0.9894, 0.9212], ["O", 0.7544, 0.6, 0.8592], ["O", 0.7727, 0.7533, 0.9062], ["N", 0.2515, 0.773, 0.9103], ["Al", 0.0324, 0.1041, 0.6896], ["Al", 0.8632, 0.0744, 0.8641], ["Al", 0.0803, 0.6616, 0.8915], ["O", 0.1492, 0.1575, 0.9124], ["Si", 0.3613, 0.1935, 0.6876], ["O", 0.1968, 0.0195, 0.7591], ["N", 0.7957, 0.1604, 0.6582], ["O", 0.482, 0.3798, 0.8411], ["O", 0.9422, 0.0983, 0.8013], ["N", 0.1334, 0.5835, 0.6985], ["N", 0.3683, 0.5107, 0.7161], ["Al", 0.8055, 0.7417, 0.7936], ["O", 0.511, 0.9835, 0.6537], ["O", 0.6465, 0.2429, 0.7516], ["Si", 0.1645, 0.0671, 0.9372], ["Al", 0.0246, 0.3639, 0.9444], ["Al", 0.6971, 0.7292, 0.6679], ["O", 0.6952, 0.1307, 0.8007], ["O", 0.8852, 0.7967, 0.7582], ["O", 0.6677, 0.7384, 0.8104]]}, "structure_after_r2scan": {"lattice_angstrom": [[9.567, 5.524, 0.0], [-9.567, 5.524, 0.0], [0.0, 0.0, 45.612]], "sites_fractional": [["Ga", 0.9933, 0.4924, 0.6144], ["Ga", 0.1685, 0.8288, 0.6167], ["Ga", 0.0044, 0.001, 0.6169], ["Ga", 0.1674, 0.3368, 0.6146], ["Ga", 0.3306, 0.6656, 0.6148], ["Ga", 0.333, 0.1643, 0.6153], ["Ga", 0.5007, 0.506, 0.6178], ["Ga", 0.6654, 0.8401, 0.6126], ["Ga", 0.4984, 0.0005, 0.6139], ["Ga", 0.6624, 0.3321, 0.6118], ["Ga", 0.8352, 0.6713, 0.6134], ["Ga", 0.8294, 0.1659, 0.6162], ["N", 0.1608, 0.6599, 0.6008], ["N", 0.331, 0.9971, 0.6009], ["N", 0.167, 0.1673, 0.602], ["N", 0.3372, 0.5031, 0.6012], ["N", 0.4971, 0.8318, 0.6], ["N", 0.4958, 0.3373, 0.6018], ["N", 0.6666, 0.6709, 0.6013], ["N", 0.8381, 0.0028, 0.6019], ["N", 0.6646, 0.1653, 0.5992], ["N", 0.8331, 0.5037, 0.6006], ["N", 0.005, 0.837, 0.6013], ["N", 0.9957, 0.3289, 0.6003], ["Ga", 0.1658, 0.6659, 0.5584], ["Ga", 0.3328, 0.9993, 0.5585], ["Ga", 0.1665, 0.1666, 0.5589], ["Ga", 0.3345, 0.5008, 0.5587], ["Ga", 0.4991, 0.8329, 0.5578], ["Ga", 0.4985, 0.3343, 0.5587], ["Ga", 0.6659, 0.6666, 0.5583], ["Ga", 0.8352, 0.0015, 0.5586], ["Ga", 0.6667, 0.1658, 0.5576], ["Ga", 0.8343, 0.501, 0.5579], ["Ga", 0.0018, 0.8348, 0.5586], ["Ga", 0.9992, 0.3324, 0.5582], ["N", 0.0, 0.5, 0.5442], ["N", 0.1667, 0.8333, 0.5442], ["N", 0.0, 0.0, 0.5442], ["N", 0.1667, 0.3333, 0.5442], ["N", 0.3333, 0.6667, 0.5442], ["N", 0.3333, 0.1667, 0.5442], ["N", 0.5, 0.5, 0.5442], ["N", 0.6667, 0.8333, 0.5442], ["N", 0.5, 0.0, 0.5442], ["N", 0.6667, 0.3333, 0.5442], ["N", 0.8333, 0.6667, 0.5442], ["N", 0.8333, 0.1667, 0.5442], ["Ga", 0.0, 0.5, 0.5013], ["Ga", 0.1667, 0.8333, 0.5013], ["Ga", 0.0, 0.0, 0.5013], ["Ga", 0.1667, 0.3333, 0.5013], ["Ga", 0.3333, 0.6667, 0.5013], ["Ga", 0.3333, 0.1667, 0.5013], ["Ga", 0.5, 0.5, 0.5013], ["Ga", 0.6667, 0.8333, 0.5013], ["Ga", 0.5, 0.0, 0.5013], ["Ga", 0.6667, 0.3333, 0.5013], ["Ga", 0.8333, 0.6667, 0.5013], ["Ga", 0.8333, 0.1667, 0.5013], ["N", 0.1667, 0.6667, 0.4872], ["N", 0.3333, 1.0, 0.4872], ["N", 0.1667, 0.1667, 0.4872], ["N", 0.3333, 0.5, 0.4872], ["N", 0.5, 0.8333, 0.4872], ["N", 0.5, 0.3333, 0.4872], ["N", 0.6667, 0.6667, 0.4872], ["N", 0.8333, 1.0, 0.4872], ["N", 0.6667, 0.1667, 0.4872], ["N", 0.8333, 0.5, 0.4872], ["N", 0.0, 0.8333, 0.4872], ["N", 1.0, 0.3333, 0.4872], ["Ga", 0.1667, 0.6667, 0.4443], ["Ga", 0.3333, 1.0, 0.4443], ["Ga", 0.1667, 0.1667, 0.4443], ["Ga", 0.3333, 0.5, 0.4443], ["Ga", 0.5, 0.8333, 0.4443], ["Ga", 0.5, 0.3333, 0.4443], ["Ga", 0.6667, 0.6667, 0.4443], ["Ga", 0.8333, 1.0, 0.4443], ["Ga", 0.6667, 0.1667, 0.4443], ["Ga", 0.8333, 0.5, 0.4443], ["Ga", 0.0, 0.8333, 0.4443], ["Ga", 1.0, 0.3333, 0.4443], ["N", 0.0, 0.5, 0.4303], ["N", 0.1667, 0.8333, 0.4303], ["N", 0.0, 0.0, 0.4303], ["N", 0.1667, 0.3333, 0.4303], ["N", 0.3333, 0.6667, 0.4303], ["N", 0.3333, 0.1667, 0.4303], ["N", 0.5, 0.5, 0.4303], ["N", 0.6667, 0.8333, 0.4303], ["N", 0.5, 0.0, 0.4303], ["N", 0.6667, 0.3333, 0.4303], ["N", 0.8333, 0.6667, 0.4303], ["N", 0.8333, 0.1667, 0.4303], ["Ga", 0.0, 0.5, 0.3874], ["Ga", 0.1667, 0.8333, 0.3874], ["Ga", 0.0, 0.0, 0.3874], ["Ga", 0.1667, 0.3333, 0.3874], ["Ga", 0.3333, 0.6667, 0.3874], ["Ga", 0.3333, 0.1667, 0.3874], ["Ga", 0.5, 0.5, 0.3874], ["Ga", 0.6667, 0.8333, 0.3874], ["Ga", 0.5, 0.0, 0.3874], ["Ga", 0.6667, 0.3333, 0.3874], ["Ga", 0.8333, 0.6667, 0.3874], ["Ga", 0.8333, 0.1667, 0.3874], ["N", 0.1667, 0.6667, 0.3733], ["N", 0.3333, 1.0, 0.3733], ["N", 0.1667, 0.1667, 0.3733], ["N", 0.3333, 0.5, 0.3733], ["N", 0.5, 0.8333, 0.3733], ["N", 0.5, 0.3333, 0.3733], ["N", 0.6667, 0.6667, 0.3733], ["N", 0.8333, 1.0, 0.3733], ["N", 0.6667, 0.1667, 0.3733], ["N", 0.8333, 0.5, 0.3733], ["N", 0.0, 0.8333, 0.3733], ["N", 1.0, 0.3333, 0.3733], ["H", 0.3333, 1.0, 0.351], ["H", 0.1667, 0.1667, 0.351], ["H", 0.3333, 0.5, 0.351], ["H", 0.5, 0.8333, 0.351], ["H", 0.6667, 0.6667, 0.351], ["H", 0.6667, 0.1667, 0.351], ["H", 0.8333, 0.5, 0.351], ["H", 0.0, 0.8333, 0.351], ["H", 1.0, 0.3333, 0.351], ["Ga", 0.0015, 0.5007, 0.0016], ["Ga", 0.1678, 0.8309, 0.0026], ["Ga", 0.0042, 0.0012, 0.0046], ["Ga", 0.1704, 0.3413, 0.0003], ["Ga", 0.3421, 0.6655, 0.0001], ["Ga", 0.3266, 0.1639, 0.0013], ["Ga", 0.494, 0.4961, 0.9988], ["Ga", 0.6687, 0.8347, 0.9995], ["Ga", 0.4921, 0.9921, 0.9959], ["Ga", 0.667, 0.3356, 0.9975], ["Ga", 0.8324, 0.6635, 0.0015], ["Ga", 0.837, 0.1699, 0.0003], ["N", 0.171, 0.6636, 0.0142], ["N", 0.3351, 0.0009, 0.0141], ["N", 0.1642, 0.1708, 0.0154], ["N", 0.337, 0.4999, 0.0163], ["N", 0.5058, 0.8387, 0.0144], ["N", 0.4987, 0.3298, 0.0131], ["N", 0.6641, 0.6653, 0.0134], ["N", 0.8364, 0.002, 0.0139], ["N", 0.664, 0.1643, 0.0104], ["N", 0.8332, 0.4974, 0.0149], ["N", 0.0004, 0.8334, 0.0151], ["N", 0.9985, 0.334, 0.0149], ["Ga", 0.1678, 0.6654, 0.0571], ["Ga", 0.3352, 0.0007, 0.0568], ["Ga", 0.1671, 0.1686, 0.0579], ["Ga", 0.3343, 0.5003, 0.0576], ["Ga", 0.5006, 0.8345, 0.0566], ["Ga", 0.5004, 0.3336, 0.0563], ["Ga", 0.665, 0.6661, 0.0564], ["Ga", 0.8327, 0.0001, 0.0573], ["Ga", 0.665, 0.166, 0.0553], ["Ga", 0.8329, 0.499, 0.0572], ["Ga", 0.9999, 0.8327, 0.0579], ["Ga", 0.0003, 0.3336, 0.0573], ["N", 0.0, 0.5, 0.071], ["N", 0.1667, 0.8333, 0.071], ["N", 0.0, 0.0, 0.071], ["N", 0.1667, 0.3333, 0.071], ["N", 0.3333, 0.6667, 0.071], ["N", 0.3333, 0.1667, 0.071], ["N", 0.5, 0.5, 0.071], ["N", 0.6667, 0.8333, 0.071], ["N", 0.5, 0.0, 0.071], ["N", 0.6667, 0.3333, 0.071], ["N", 0.8333, 0.6667, 0.071], ["N", 0.8333, 0.1667, 0.071], ["Ga", 0.0, 0.5, 0.1139], ["Ga", 0.1667, 0.8333, 0.1139], ["Ga", 0.0, 0.0, 0.1139], ["Ga", 0.1667, 0.3333, 0.1139], ["Ga", 0.3333, 0.6667, 0.1139], ["Ga", 0.3333, 0.1667, 0.1139], ["Ga", 0.5, 0.5, 0.1139], ["Ga", 0.6667, 0.8333, 0.1139], ["Ga", 0.5, 0.0, 0.1139], ["Ga", 0.6667, 0.3333, 0.1139], ["Ga", 0.8333, 0.6667, 0.1139], ["Ga", 0.8333, 0.1667, 0.1139], ["N", 0.1667, 0.6667, 0.1279], ["N", 0.3333, 1.0, 0.1279], ["N", 0.1667, 0.1667, 0.1279], ["N", 0.3333, 0.5, 0.1279], ["N", 0.5, 0.8333, 0.1279], ["N", 0.5, 0.3333, 0.1279], ["N", 0.6667, 0.6667, 0.1279], ["N", 0.8333, 1.0, 0.1279], ["N", 0.6667, 0.1667, 0.1279], ["N", 0.8333, 0.5, 0.1279], ["N", 0.0, 0.8333, 0.1279], ["N", 1.0, 0.3333, 0.1279], ["Ga", 0.1667, 0.6667, 0.1708], ["Ga", 0.3333, 1.0, 0.1708], ["Ga", 0.1667, 0.1667, 0.1708], ["Ga", 0.3333, 0.5, 0.1708], ["Ga", 0.5, 0.8333, 0.1708], ["Ga", 0.5, 0.3333, 0.1708], ["Ga", 0.6667, 0.6667, 0.1708], ["Ga", 0.8333, 1.0, 0.1708], ["Ga", 0.6667, 0.1667, 0.1708], ["Ga", 0.8333, 0.5, 0.1708], ["Ga", 0.0, 0.8333, 0.1708], ["Ga", 1.0, 0.3333, 0.1708], ["N", 0.0, 0.5, 0.1849], ["N", 0.1667, 0.8333, 0.1849], ["N", 0.0, 0.0, 0.1849], ["N", 0.1667, 0.3333, 0.1849], ["N", 0.3333, 0.6667, 0.1849], ["N", 0.3333, 0.1667, 0.1849], ["N", 0.5, 0.5, 0.1849], ["N", 0.6667, 0.8333, 0.1849], ["N", 0.5, 0.0, 0.1849], ["N", 0.6667, 0.3333, 0.1849], ["N", 0.8333, 0.6667, 0.1849], ["N", 0.8333, 0.1667, 0.1849], ["Ga", 0.0, 0.5, 0.2278], ["Ga", 0.1667, 0.8333, 0.2278], ["Ga", 0.0, 0.0, 0.2278], ["Ga", 0.1667, 0.3333, 0.2278], ["Ga", 0.3333, 0.6667, 0.2278], ["Ga", 0.3333, 0.1667, 0.2278], ["Ga", 0.5, 0.5, 0.2278], ["Ga", 0.6667, 0.8333, 0.2278], ["Ga", 0.5, 0.0, 0.2278], ["Ga", 0.6667, 0.3333, 0.2278], ["Ga", 0.8333, 0.6667, 0.2278], ["Ga", 0.8333, 0.1667, 0.2278], ["N", 0.1667, 0.6667, 0.2418], ["N", 0.3333, 1.0, 0.2418], ["N", 0.1667, 0.1667, 0.2418], ["N", 0.3333, 0.5, 0.2418], ["N", 0.5, 0.8333, 0.2418], ["N", 0.5, 0.3333, 0.2418], ["N", 0.6667, 0.6667, 0.2418], ["N", 0.8333, 1.0, 0.2418], ["N", 0.6667, 0.1667, 0.2418], ["N", 0.8333, 0.5, 0.2418], ["N", 0.0, 0.8333, 0.2418], ["N", 1.0, 0.3333, 0.2418], ["H", 0.3333, 1.0, 0.2642], ["H", 0.1667, 0.1667, 0.2642], ["H", 0.3333, 0.5, 0.2642], ["H", 0.5, 0.8333, 0.2642], ["H", 0.6667, 0.6667, 0.2642], ["H", 0.6667, 0.1667, 0.2642], ["H", 0.8333, 0.5, 0.2642], ["H", 0.0, 0.8333, 0.2642], ["H", 1.0, 0.3333, 0.2642], ["Si", 0.5719, 0.4251, 0.941], ["Al", 0.3381, 0.4893, 0.7591], ["N", 0.7109, 0.5119, 0.7957], ["Si", 0.8353, 0.7826, 0.7218], ["O", 0.912, 0.9495, 0.7131], ["O", 0.0178, 0.9859, 0.6589], ["Al", 0.5189, 0.8334, 0.7704], ["Al", 0.0285, 0.0227, 0.8185], ["O", 0.1537, 0.4262, 0.7465], ["O", 0.8843, 0.1869, 0.9591], ["O", 0.9639, 0.8369, 0.8133], ["O", 0.8397, 0.1952, 0.8527], ["N", 0.9742, 0.7499, 0.7112], ["Si", 0.5844, 0.7714, 0.8328], ["Al", 0.3564, 0.6991, 0.8862], ["O", 0.2585, 0.1296, 0.9638], ["Al", 0.0604, 0.7662, 0.829], ["Si", 0.2833, 0.8627, 0.9396], ["N", 0.6825, 0.3798, 0.9556], ["O", 0.1495, 0.51, 0.7969], ["O", 0.388, 0.8806, 0.8657], ["Al", 0.2231, 0.6843, 0.7787], ["Al", 0.8069, 0.2906, 0.7376], ["O", 0.4648, 0.9599, 0.7585], ["N", 0.4539, 0.9325, 0.9545], ["O", 0.4591, 0.2485, 0.7848], ["N", 0.3638, 0.6759, 0.7586], ["O", 0.0214, 0.3329, 0.9067], ["O", 0.678, 0.2978, 0.8357], ["O", 0.09, 0.7908, 0.8678], ["O", 0.6909, 0.9044, 0.7625], ["N", 0.4068, 0.6674, 0.9619], ["Si", 0.7852, 0.3056, 0.6675], ["N", 0.8901, 0.5678, 0.9087], ["Al", 0.1987, 0.3176, 0.7214], ["O", 0.5016, 0.8335, 0.811], ["Al", 0.0037, 0.8145, 0.6717], ["O", 0.3099, 0.6707, 0.6543], ["O", 0.5874, 0.4295, 0.7409], ["N", 0.1787, 0.3927, 0.9616], ["Al", 0.2677, 0.1592, 0.774], ["O", 0.8958, 0.348, 0.8049], ["Al", 0.2624, 0.9187, 0.8822], ["O", 0.948, 0.424, 0.6548], ["Si", 0.5195, 0.8204, 0.9456], ["N", 0.1459, 0.7957, 0.6577], ["O", 0.5378, 0.563, 0.6577], ["Si", 0.7728, 0.231, 0.8258], ["Al", 0.0773, 0.4033, 0.6764], ["O", 0.0381, 0.2525, 0.7004], ["O", 0.8901, 0.2112, 0.7555], ["N", 0.6996, 0.8695, 0.9563], ["O", 0.6192, 0.9946, 0.7036], ["N", 0.2155, 0.762, 0.8148], ["Al", 0.6585, 0.4443, 0.8344], ["O", 0.6715, 0.3295, 0.6508], ["Si", 0.7591, 0.5872, 0.8935], ["Al", 0.3768, 0.1702, 0.8303], ["Al", 0.0063, 0.5958, 0.7244], ["Al", 0.3914, 0.4616, 0.8517], ["O", 0.2138, 0.1251, 0.8118], ["O", 0.3312, 0.1344, 0.6545], ["Al", 0.6771, 0.8311, 0.8903], ["N", 0.459, 0.4577, 0.9569], ["N", 0.8403, 0.6593, 0.9606], ["Al", 0.8522, 0.0386, 0.9398], ["Al", 0.0186, 0.3796, 0.7719], ["N", 0.68, 0.6821, 0.7066], ["Al", 0.804, 0.0616, 0.7774], ["Al", 0.1753, 0.1616, 0.8739], ["Si", 0.1643, 0.4246, 0.887], ["O", 0.1616, 0.8152, 0.9635], ["N", 0.4603, 0.6475, 0.8557], ["Al", 0.4629, 0.9717, 0.7183], ["O", 0.0128, 0.0517, 0.8565], ["Al", 0.2943, 0.6231, 0.7203], ["O", 0.2884, 0.0863, 0.8649], ["Al", 0.5373, 0.1164, 0.7812], ["Al", 0.5938, 0.3, 0.7182], ["Al", 0.8177, 0.7901, 0.9433], ["Si", 0.3315, 0.5064, 0.9443], ["Al", 0.0663, 0.8413, 0.7467], ["O", 0.4867, 0.3411, 0.6925], ["N", 0.705, 0.8939, 0.8541], ["O", 0.4333, 0.0561, 0.8156], ["N", 0.9206, 0.4665, 0.7545], ["Si", 0.2265, 0.7214, 0.6752], ["N", 0.219, 0.3378, 0.8639], ["O", 0.1246, 0.722, 0.7533], ["O", 0.4595, 0.4898, 0.7839], ["N", 0.1435, 0.5531, 0.8686], ["Si", 0.8513, 0.5239, 0.9452], ["O", 0.5264, 0.8024, 0.9098], ["Al", 0.3896, 0.8866, 0.8276], ["O", 0.6755, 0.8675, 0.6558], ["O", 0.9809, 0.9686, 0.9493], ["Si", 0.5559, 0.4248, 0.7751], ["N", 0.7646, 0.3319, 0.7027], ["O", 0.3364, 0.8049, 0.704], ["O", 0.8186, 0.0062, 0.9031], ["O", 0.8378, 0.7152, 0.6534], ["O", 0.2573, 0.2863, 0.7556], ["O", 0.1704, 0.358, 0.6532], ["O", 0.4307, 0.1134, 0.709], ["O", 0.963, 0.4767, 0.959], ["Al", 0.1156, 0.5687, 0.8297], ["O", 0.2117, 0.1687, 0.7014], ["Si", 0.6477, 0.9988, 0.6688], ["Al", 0.8625, 0.4835, 0.7907], ["O", 0.9585, 0.5846, 0.8224], ["Al", 0.5141, 0.5151, 0.6984], ["O", 0.6061, 0.4648, 0.9071], ["N", 0.3045, 0.5283, 0.9091], ["O", 0.2413, 0.9785, 0.9207], ["O", 0.744, 0.5805, 0.8591], ["O", 0.7613, 0.7346, 0.906], ["N", 0.2436, 0.7595, 0.9102], ["Al", 0.0257, 0.0883, 0.6901], ["Al", 0.8552, 0.0556, 0.8638], ["Al", 0.0722, 0.6457, 0.8914], ["O", 0.1456, 0.1453, 0.9115], ["Si", 0.3561, 0.1823, 0.6873], ["O", 0.1872, 0.0012, 0.7578], ["N", 0.7897, 0.1539, 0.6577], ["O", 0.4718, 0.3604, 0.8404], ["O", 0.933, 0.0758, 0.8], ["N", 0.1269, 0.5715, 0.6983], ["N", 0.3577, 0.496, 0.7153], ["Al", 0.7959, 0.7208, 0.7937], ["O", 0.5072, 0.9778, 0.6531], ["O", 0.6353, 0.2239, 0.7513], ["Si", 0.1607, 0.0567, 0.9367], ["Al", 0.0186, 0.354, 0.9439], ["Al", 0.6907, 0.7209, 0.6679], ["O", 0.6868, 0.1106, 0.8001], ["O", 0.8741, 0.7767, 0.7583], ["O", 0.6582, 0.7224, 0.8092]]}, "definitions": "The barrier for holes is the channel's valence edge less the insulator's, and that for electrons is the insulator's conduction edge less the channel's. By our own rule, the glass's valence edge passes over one filled level for every 20 anions, which in oxides usually puts it 0.2 to 0.7 eV under the highest, and with nitrogen can put it further. Its conduction edge passes over up to as many empty levels that are spread over fewer than ten atoms.", "run_times": ["r²SCAN and HSE06 on the channel's crystal (4 atoms): 11 s on 16 vCPUs (Intel Xeon).", "melt, quench and vibrations of the glass with PET-MAD, 6 runs (129 atoms): 1,195 to 3,846 s each on 4 vCPUs (AMD EPYC, Intel Xeon).", "r²SCAN relaxation of the glass in the DFT code, 6 runs (129 atoms): 140 to 285 s each on 16 vCPUs (AMD EPYC, Intel Xeon).", "levels of the glass in the DFT code, once with HSE06 and twice with dielectric-dependent PBE0, 6 runs (129 atoms): 256 to 453 s each on 16 vCPUs (AMD EPYC, Intel Xeon).", "melt and quench of the insulator on the channel with PET-MAD, 10 runs (305 atoms): 853 to 3,348 s each on 16 vCPUs (AMD EPYC, Intel Xeon).", "r²SCAN relaxation of the stack in the DFT code, 10 runs (395 atoms): 332 to 582 s each on 16 vCPUs (AMD EPYC, Intel Xeon)."]}